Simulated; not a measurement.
{"material": "amorphous La₆₆Zr₃₄ oxide", "nominal_atomic_percent": {"La": 24.72, "O": 62.55, "Zr": 12.73}, "how_its_cells_were_made": "The learned potential PET-MAD-S 1.6 cooled 6 melts of about 98 atoms (starting temperature 4000 to 4400 K) at 89 to 800 K/ps, with its pressure corrected to DFT's, to 45% of their starting temperature, and then to 300 K in a few ps. VASP, in r²SCAN+rVV10 without spin, then relaxed each glass's atoms and volume at 0 K. Springs kept the hot anions from pairing. So fast a quench leaves more disorder than a real glass has, and the composition may really crystallise or unmix.", "cell": "Number 1 of 6. One cell's values scatter about the glass's.", "atoms_in_the_cell": {"La": 24, "O": 62, "Zr": 13}, "structure": {"method": "A learned potential's quench, last relaxed in r²SCAN+rVV10 by our DFT code.", "cubic_cell_side_angstrom": 11.469, "positions_angstrom": {"La": [[9.68, 8.51, 5.33], [6.24, 8.05, 7.15], [0.63, 0.56, 2.95], [1.3, 7.86, 8.51], [10.29, 3.39, 5.35], [0.78, 0.67, 7.82], [6.42, 4.5, 5.43], [8.12, 2.52, 8.28], [3.14, 9.81, 5.49], [8.08, 6.35, 2.63], [6.48, 0.74, 5.31], [9.95, 7.34, 11.03], [2.81, 2.41, 11.42], [8.93, 10.32, 1.95], [4.12, 10.4, 9.65], [5.61, 5.68, 10.14], [0.31, 4.23, 1.83], [3.99, 11.0, 2.07], [9.07, 10.21, 8.8], [0.82, 10.13, 11.13], [9.57, 6.08, 7.76], [6.46, 1.31, 11.34], [3.85, 6.58, 3.59], [2.54, 2.83, 4.68]], "O": [[8.52, 8.27, 7.41], [5.97, 5.55, 3.03], [8.35, 5.78, 9.66], [11.26, 5.02, 6.53], [0.01, 1.28, 5.36], [11.4, 7.54, 6.6], [10.81, 11.43, 1.01], [1.94, 10.16, 8.86], [2.55, 5.84, 5.56], [3.22, 6.05, 9.26], [3.48, 8.07, 7.26], [3.77, 3.87, 6.73], [8.43, 1.15, 1.23], [4.5, 7.41, 0.14], [10.87, 2.63, 8.05], [5.54, 10.42, 0.17], [4.39, 8.95, 3.56], [0.34, 2.37, 11.17], [9.73, 5.3, 0.99], [10.37, 2.53, 2.67], [5.5, 9.95, 5.85], [1.56, 4.62, 11.22], [4.7, 1.24, 9.6], [8.13, 10.31, 4.71], [10.79, 6.99, 3.77], [1.85, 2.43, 2.22], [7.24, 3.66, 1.33], [8.35, 9.26, 11.15], [5.97, 2.35, 7.01], [10.66, 10.49, 6.9], [7.14, 8.65, 2.13], [8.34, 0.8, 9.98], [10.77, 8.73, 9.47], [1.86, 6.55, 1.93], [6.77, 3.47, 10.14], [5.98, 8.61, 9.49], [3.86, 4.14, 3.56], [1.46, 7.8, 10.93], [3.19, 0.83, 6.91], [10.57, 8.56, 1.44], [8.57, 4.38, 3.87], [5.08, 6.51, 5.58], [6.32, 2.7, 3.75], [11.26, 5.67, 9.35], [2.85, 0.3, 4.07], [8.64, 1.59, 4.57], [4.73, 1.89, 1.37], [6.14, 11.1, 3.16], [0.71, 4.34, 4.16], [7.26, 6.54, 0.32], [4.24, 4.59, 0.51], [8.4, 4.28, 6.72], [7.55, 7.62, 4.71], [1.64, 9.88, 2.05], [10.91, 0.11, 9.74], [2.81, 11.39, 11.39], [8.35, 0.49, 7.0], [2.15, 2.69, 8.96], [10.57, 10.38, 3.88], [5.73, 5.76, 7.86], [9.63, 3.26, 10.34], [1.73, 8.1, 4.38]], "Zr": [[3.79, 5.94, 7.17], [4.06, 2.24, 7.91], [5.25, 3.77, 2.15], [0.31, 3.72, 9.55], [0.77, 8.17, 2.59], [0.67, 6.22, 5.19], [10.04, 1.3, 11.14], [8.33, 2.62, 2.82], [6.45, 8.55, 0.06], [8.32, 4.5, 11.18], [9.75, 0.08, 5.46], [2.71, 6.32, 11.41], [6.39, 9.25, 3.97]]}}, "density": {"method": "The volume that VASP's r²SCAN+rVV10 gave after the learned potential's quench.", "known_error": "It was 4% from the measured density (root mean square) in 45 oxide glasses and dense films.", "g_per_cm3": 6.07}, "thermal_conductivity": {"method": "Calculated by the harmonic theory of Allen and Feldman, in r²SCAN+rVV10 without spin, by our plane-wave PAW DFT code. That relaxed the cell's atoms again at its volume, to 0.003 eV/Å, and found its force constants by perturbation theory, at 500 eV and Γ. They were interpolated to 4×4×4 wavevectors, with the long-ranged forces of the Born charges. A mode's diffusivity sums its couplings to the others by the heat flux, and we gave that sum's delta function a Gaussian's standard deviation of 0.92 meV, which is four spacings of the lower half of the modes. The modes have Bose–Einstein statistics, and the structure is frozen at every temperature. Anharmonicity, the long free paths of sound waves, any electrons' heat and a film's interfaces are left out.", "known_error": "It usually reads low, and it failed its check on films. For about 55 bulk oxide glasses at room temperature, it gave a median 0.8 of the measured value, and 0.65 to 1.1 for eight in ten. About a quarter of those were measured as diffusivities, which we multiplied by our own heat capacities. For 19 oxide and nitride films the median was 0.8 too, but that range was 0.5 to 1.6, and it predicted the changes between one laboratory's films no better than assuming none. In–Zn and In–Ga–Zn oxides read 0.45 to 0.75, and no oxide of Hf or Zr could be checked. Other temperatures are nearly unchecked, and the cold values can be much lower still, as Si₃N₄'s was at 100 K.", "at_300_k_w_per_m_k": 0.794, "along_x_y_and_z_at_300_k_w_per_m_k": [0.799, 0.766, 0.817], "by_temperature_w_per_m_k": {"100 K": 0.435, "150 K": 0.585, "200 K": 0.685, "250 K": 0.751, "300 K": 0.794, "400 K": 0.845, "500 K": 0.872, "600 K": 0.888}}, "dielectric_response": {"method": "Perturbation theory in r²SCAN+rVV10 by our DFT code, on a shifted 2×2×2 mesh, with the ions' part from the harmonic modes at Γ. One soft mode can dominate that part in a cell.", "known_error": "These weren't themselves checked against measurements. In 356 oxide cells both constants were a median 2% above those of a method in VASP, whose static constant erred by about 25% against measured oxides. That one was 1.6 to 1.8 times too high for five of nine films with much La or Zr, and only 0.4 to 0.6 of the four highest measured constants, those of Nb₂O₅, SrTa₂O₆, LaLuO₃ and a bismuth borate.", "electronic_dielectric_constant": 4.44, "static_dielectric_constant": 29.4, "mean_born_charges_e": {"La": 4.14, "O": -2.65, "Zr": 5.01}}, "notes_on_the_results": {"remarks": ["3 of the 6 melts showed Bragg peaks at first, and ended amorphous only when cooled again, faster."]}, "run_times": ["r²SCAN+rVV10 relaxation, perturbation theory with a field and Allen–Feldman sums in our DFT code (99 atoms): 656 s on 16 vCPUs (AMD EPYC)."]}